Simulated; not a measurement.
{"formula": "NiMn3(PO4)4", "space_group": "Pm", "property": "band gap", "method": {"name": "HSE06, without phonons or spin–orbit coupling", "program": "dft", "known_error": "In our tests HSE06 and r²SCAN disagreed on which magnets are half-metals, as on Co₂MnSi and Co₂FeSi, and we have no test of one spin's gap against measurement."}, "notes": ["HSE06 exaggerates a metal's splitting of the spins, and can make a half-metal of one that really has no such gap, or no moments.", "The calculation keeps the crystal's symmetry, so it could miss a gap that needs orbitals or charges to order, or atoms to pair.", "The remaining notes are on the crystal's structure and ground state.", "r²SCAN+U can choose the wrong magnetic order, or give one to a crystal that really has none."], "caution": "The crystal's structure or ground state is in some doubt; see the notes after the results.", "values": {"band_gap_eV": 0.0, "gap_of_one_spin_eV": 4.14, "sizes_of_the_largest_moments_within_atomic_spheres_μB": {"Mn": 3.29, "Ni": 1.66}}, "structure": {"cell": {"a": 4.743, "b": 5.794, "c": 9.65, "beta": 89.99}, "sites": [["Ni", "1a", 0.0228, 0, 0.0005], ["Mn", "1a", 0.3917, 0, 0.5123], ["Mn", "1b", 0.5234, 0.5, 0.9542], ["Mn", "1b", 0.8843, 0.5, 0.4501], ["P", "1a", 0.5621, 0, 0.8197], ["P", "1a", 0.8543, 0, 0.3222], ["P", "1b", 0.0774, 0.5, 0.1349], ["P", "1b", 0.354, 0.5, 0.6393], ["O", "1a", 0.171, 0, 0.3519], ["O", "1a", 0.2478, 0, 0.8341], ["O", "1a", 0.6374, 0, 0.6647], ["O", "1a", 0.7998, 0, 0.1697], ["O", "1b", 0.1192, 0.5, 0.2918], ["O", "1b", 0.2981, 0.5, 0.7951], ["O", "1b", 0.6715, 0.5, 0.6139], ["O", "1b", 0.7603, 0.5, 0.1085], ["O", "2c", 0.2356, 0.2967, 0.0634], ["O", "2c", 0.2044, 0.2944, 0.5671], ["O", "2c", 0.7114, 0.209, 0.8937], ["O", "2c", 0.7032, 0.2054, 0.3978]], "relaxed_in": "r²SCAN+U (U = 2.4 eV on Ni and 1.7 eV on Mn)", "starting_structure": "a calculated one from the Materials Project"}, "ground_state": {"method": "r²SCAN+U", "program": "dft", "energy_above_hull_meV_per_atom": 40, "band_gap_eV": 0.0, "magnetic_order": "ferromagnetic", "kind_of_order_is_decided_in_this_method": false}, "notes_on_the_results": {"notes": ["It is a half-metal in HSE06: the minority spin has a gap of 4.14 eV, with the Fermi level about 1.1 eV above the gap's lower edge.", "In r²SCAN+U it is a half-metal too.", "The remaining notes are on the crystal's structure and ground state.", "The magnetic order is undecided, since the lowest states are too close to rank with confidence.", "The crystal comes out as a metal with its U, which suits insulators: a U favours moments, and an order of charges or orbitals that would open a gap can be missed."]}, "run_times": {"this_property": ["HSE06 single point (24 atoms, 64 k-points, spin-polarised): 4.4 min on 16 vCPUs (Intel Xeon).", "HSE06 single point (24 atoms, 64 k-points, spin-polarised): 2.8 min on 32 vCPUs (Intel Xeon).", "PBEsol+U single point, 2 runs (24 atoms, 12 k-points, spin-polarised): 19 to 20 s each on 4 vCPUs (Intel Xeon).", "PBEsol+U search for the lowest filling of the orbitals (24 atoms, 12 k-points, spin-polarised, light settings): 78 s on 4 vCPUs (Intel Xeon).", "Together these used 2.8 vCPU-hours."]}}